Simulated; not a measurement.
{"formula": "V3Ga", "space_group": "Fm-3m", "property": "relaxed structure and formation energy", "method": {"name": "r²SCAN", "program": "dft", "known_error": "On alloys and other crystals with few anions or none in our tests, it missed measured formation enthalpies by 0.05 eV per atom and volumes by 1.5% on average. Its competing phases and elements may have used any of our builds. Put on one zero, their energies agreed within 0.13 meV per atom in nine of ten, but about one magnetic run in fifty ended in another state."}, "notes": ["A learned potential took the relaxation's first steps, and DFT finished it. No distortion of lower symmetry was looked for, except any that an order of spins or orbitals brings, so the crystal may be unstable against one.", "In our tests the cohesive energies of 22 transition metals missed by 0.4 eV per atom on average, and a compound carries its elements' errors in proportion.", "A label such as V1 counts that element's sites, in the structure's order.", "The formation energy is relative to bcc V and α-Ga.", "r²SCAN can choose the wrong magnetic order, or give one to a crystal that really has none."], "caution": "Some of these results are doubtful; see the notes after them.", "structure": {"cell": {"a": 6.066}, "sites": [["V", "4a", 0, 0, 0], ["V", "8c", 0.25, 0.25, 0.25], ["Ga", "4b", 0.5, 0.5, 0.5]], "relaxed_in": "r²SCAN", "before_relaxation": {"source": "a calculated one from the Open Quantum Materials Database", "space_group": "Fm-3m", "cell": {"a": 6.008}, "sites": [["V", "4a", 0, 0, 0], ["V", "8c", 0.25, 0.25, 0.25], ["Ga", "4b", 0.5, 0.5, 0.5]]}}, "values": {"formation_energy_eV_per_atom": -0.278, "energy_above_hull_meV_per_atom": 0, "cohesive_energy_eV_per_atom": 4.49, "band_gap_eV": 0.28, "gap_is_direct": true, "least_direct_gap_eV": 0.28, "density_g_per_cm3": 6.62, "volume_Å3_per_atom": 13.95, "magnetic_order": "antiferromagnetic", "kind_of_order_is_decided_in_this_method": true, "net_moment_μB_per_formula_unit": 0.0, "dimensions_of_bonding": 3, "is_polar": false, "nearest_neighbours_Å": {"V–Ga": 2.63, "V–V": 2.63}, "neighbours": {"V1": "8 V at 2.63 Å and 6 Ga at 3.03 Å", "V2": "4 Ga at 2.63 Å and 10 V (4 at 2.63 and 6 at 3.03 Å)", "Ga": "14 V (8 at 2.63 and 6 at 3.03 Å)"}, "lowest_mixture_of_other_formulas": [{"formula": "V7Ga3", "space_group": "C2/m", "share_of_atoms": 0.556, "formation_energy_eV_per_atom": -0.261, "structure_is_from": "Alexandria"}, {"formula": "V13Ga3", "space_group": "Fm-3", "share_of_atoms": 0.444, "formation_energy_eV_per_atom": -0.196, "structure_is_from": "our own calculations"}], "energy_above_that_mixture_meV_per_atom": -45}, "measured": ["Measured on V3Ga (Pm-3n): band gap 0 eV (a metal, no gap).", "Measured on V3Ga (phase not stated): band gap 0 eV (a metal, no gap).", "Measured on V3Ga (A15 (Cr3Si type), Pm-3n): density 6.6 g/cm³.", "Measured on V3Ga (Pm-3n): density 6.64 g/cm³ (x-ray lattice parameters)."], "notes_on_the_results": {"notes": ["The hull is built from a list of measured and predicted phases of these elements, in the same method. Most of those were relaxed by a learned potential and then loosely by DFT, which in a few left the potential's cell as it was. Where a further search of such a phase's structure and magnetic order ended lower and lowers the hull, that result counts.", "Another structure of this formula, one from the Materials Project in space group Pm-3n, lies 29 meV per atom above the crystal.", "The relaxed crystal is itself among the listed phases, one from our own calculations.", "The band gap is direct, at a point near k = (0.57, 0.57, 0). Here k is in the reciprocal axes of the conventional cell.", "Calculated moments can open a gap as narrow as this crystal's in one that is really a metal, as r²SCAN's do in TaSe₂, though a real gap may also be wider."]}, "run_times": {"relaxation_and_ground_state": ["The learned potential PET-OMat, first guess at the structure, which DFT may not use (4 atoms): 7 s on 4 vCPUs (AMD EPYC).", "r²SCAN single point, 14 runs: from 4 s (4 atoms, 9×9×9 k-mesh, light settings) to 26 s (8 atoms, 512 k-points, spin-polarised, light settings) on 4 vCPUs (Intel Xeon), summing to 2.5 min.", "r²SCAN relaxation, 7 runs (4 atoms): from 9 s (9×9×9 k-mesh, spin-polarised, 5 steps) to 14 s (16×16×16 k-mesh, 4 steps) on 4 vCPUs (Intel Xeon), summing to 73 s.", "r²SCAN single point with band energies, 2 runs (4 atoms, 9×9×9 k-mesh, spin-polarised): 6 s (bands at 11 k-points) and 9 s (bands at 84 k-points) on 4 vCPUs (Intel Xeon).", "Together these used 16 vCPU-minutes."]}}